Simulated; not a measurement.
{"formula": "Tl6Si2O7", "space_group": "P-3", "property": "orbital make-up of the electronic states", "method": {"name": "r²SCAN, with Löwdin's projections of the states", "program": "our DFT code", "known_error": "In our tests on 61 crystals, our DFT code and VASP agreed within 0.05 eV on a centre and 1 point on a share nine times in ten, but another choice of orbitals often changes a share by 10 to 60% of itself, and typically moves a centre by 0.1 eV, or by 0.3 for an early metal's d and 0.7 for a metal's p."}, "notes": ["Our DFT code projects the states on free atoms' orbitals, made orthogonal by Löwdin's method, and our own script averages over energy, so counts and shares are approximate.", "A shell's centre is the mean energy of the middle 80% of its filled states, over all its element's atoms, and its marks are the means around their 10% and 90% points. Its count includes its share of the bonds, so a formally empty shell has one too.", "What a shell has below the lowest energy that is counted, as in the 2s bands of N, O and F, is left out, so its count can be short.", "Energies are from the valence-band top, and states are counted down to −12 eV, or −17 for Tl 6s. A shell may have gaps between its marks, so its centre is a mean and needn't be a level. Weight in a distant band can pull a mark far out, and the centre too.", "The shares of the highest filled and the lowest empty state are means over any states that are degenerate with them. Those within 0.3 eV can differ, since a flatter band nearby can outweigh that state.", "The rest of the states lies in shells that aren't named, such as most elements' outer s, or in no orbital, as between the atoms.", "These states are calculated without spin–orbit coupling, which would split Tl 6p.", "The remaining notes are on the crystal's structure and ground state.", "The gap in r²SCAN is typically 20 to 30% too narrow, by our tests."], "structure": {"cell": {"a": 9.735, "c": 7.924}, "sites": [["Tl", "6g", 0.0366, 0.3525, 0.1317], ["Tl", "6g", 0.0527, 0.3597, 0.6204], ["Si", "2d", "1/3", "2/3", 0.3333], ["Si", "2d", "1/3", "2/3", 0.9156], ["O", "2d", "1/3", "2/3", 0.1243], ["O", "6g", 0.1489, 0.5549, 0.3887], ["O", "6g", 0.1496, 0.5522, 0.8593]], "relaxed_in": "r²SCAN", "starting_structure": "a calculated one from the Materials Project"}, "values": {"filled_shells": {"Tl 6s": {"electrons_per_atom": 1.7, "centre_eV": -3.91, "lower_mark_eV": -6.3, "upper_mark_eV": -1.0}, "Tl 6p": {"electrons_per_atom": 0.7, "centre_eV": -3.14, "lower_mark_eV": -6.0, "upper_mark_eV": -1.1}, "Si 3p": {"electrons_per_atom": 0.9, "centre_eV": -5.1, "lower_mark_eV": -8.0, "upper_mark_eV": -2.7}, "O 2p": {"electrons_per_atom": 5.1, "centre_eV": -3.46, "lower_mark_eV": -6.7, "upper_mark_eV": -1.4}}, "shares_within_0.3_eV_of_the_valence_band_top_percent": {"O 2p": 51, "Tl 6s": 37, "Tl 6p": 10, "the rest": 2}, "shares_within_0.3_eV_of_the_conduction_band_bottom_percent": {"Tl 6p": 80, "O 2p": 6, "Tl 6s": 4, "the rest": 10}, "shares_of_the_highest_filled_state_percent": {"O 2p": 51, "Tl 6s": 39, "Tl 6p": 9, "the rest": 1}, "shares_of_the_lowest_empty_state_percent": {"Tl 6p": 79, "O 2p": 6, "Tl 6s": 5, "the rest": 10}}, "ground_state": {"method": "r²SCAN", "program": "our DFT code", "energy_above_hull_meV_per_atom": 0, "magnetic_order": "none"}, "run_times": {"this_property": ["Our DFT code, r²SCAN single point with density of states (30 atoms, 36 k-points, 7×7×7 k-mesh for the density of states): 73 s on 16 vCPUs (AMD EPYC)."]}}